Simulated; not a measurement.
{"material": "amorphous SiO₂/largely crystalline HfO₂ with an oxide layer of 75% Al and 25% Po", "family": "dipole layers between amorphous silica and largely crystalline hafnia", "design": {"dopant": "Po", "codopant": "Al", "share": 75}, "added_cations_1e14_per_cm2": {"Al": 5.44, "Po": 1.81}, "method": "Learned potentials made this structure. NEP89 quenched the two films, and PET-MAD relaxed them, and then, with every mass set to 25 u, melted the middle of the stack at 5000 K, held it at 3200 K for 4.5 ps, cooled it to 1400 K in 9 ps and then to 100 K, and relaxed it. r²SCAN at 500 eV (PAW, Γ point, dipole correction) then relaxed it for up to 12 steps, towards 0.12 eV/Å. Atoms tagged 0 stayed where the potentials put them, and those tagged 2 moved as one body. The undoped stacks' and crystalline oxides' values were calculated beforehand in the DFT code, with the same PAW files. A threshold shift is the vacuum step of a blank, which is the same stack with a layer of HfO₂, less this stack's.", "check_against_measurements": "This method missed its check: for six elements, differences between mean shifts were 0.32 V off, where 0.25 was allowed and predicting no change gives 0.44. That supports a large change's direction, and not its size. The other quantities are unchecked. Measured with Al alone, in other stacks: +40 mV for each 10¹⁴/cm² (Suarez-Segovia et al., IEEE Electron Device Letters), and +0.12 V for 0.56 nm of its oxide (Zheng et al., IEEE Transactions on Electron Devices, 2022). No measured shift was compared for Po.", "limits": "There is no silicon channel, gate metal or fixed charge, and the layer was put at the interface by hand. The potentials have no explicit long-range electrostatics. PET-MAD's energies favour large dipoles more than r²SCAN's do, so it probably exaggerates differences between layers. The slab's free faces can set its gap. The melt's height is fixed by an assumed volume for each oxide, which the added thickness mostly repeats.", "note": "This is one small glass. Its step scatters from glass to glass by 0.6 to 1.2 V, depending on the layer, so only the mean of many is a prediction. A state's shares are as the DFT code divides it among the atoms, and another division would give other shares.", "zero_of_the_shifts": "The blank only adds HfO₂ to HfO₂, which should shift nothing, yet its vacuum step lies 0.26 ± 0.05 V from that of the stack with no layer, for an unknown cause. So the zero of these shifts is unsure by about that much, and those from the blank were mostly more negative than the measured ones.", "threshold_shift_of_all_cells_V": {"mean": -0.368, "standard_error": 0.079, "cells": 126, "mean_from_the_stack_with_no_layer": -0.106}, "r2SCAN": {"vacuum_step_hafnia_less_silica_eV": -0.908, "slab_gap_eV": 3.714, "highest_filled_state_shares": {"O": 0.95, "Si": 0.0, "Hf": 0.03, "Al": 0.01, "Po": 0.0}, "lowest_empty_state_shares": {"O": 0.48, "Si": 0.01, "Hf": 0.06, "Al": 0.01, "Po": 0.45}, "threshold_shift_V": 0.141, "largest_force_left_eV_per_angstrom": 0.067, "dopants": {"Al": {"effective_coordination_number": 4.29, "oxygen_bond_angstrom": 1.795, "share_of_its_oxygens_on_Si": 0.1, "share_of_its_oxygens_on_Hf": 0.95}, "Po": {"effective_coordination_number": 3.95, "oxygen_bond_angstrom": 2.082, "share_of_its_oxygens_on_Si": 0.12, "share_of_its_oxygens_on_Hf": 0.88}}, "Si_O_Si_bridges": 45, "oxygens_on_one_Si": 6, "O_O_bonds": 0}, "structure_from_the_learned_potentials": {"cell_angstrom": [10.5, 10.5, 29.0], "elements": "O Si Si O O Si Si O O Si O O O O O O Si Si O O O O O Si O O O O O Si O O Si Si Si O O O O O Si O Si O O Si O Si O O O O O O Si Si Si O Si O Si O O O O O Si Si Si O O O O O Hf O O O O O Hf O Hf O Hf O O O O Hf O O O O O Hf O Hf Hf O Hf O O Hf Hf O O O O Hf O O Hf O O Hf Hf O Hf Hf O Hf Hf O O O Hf O O O O Hf O Hf O O Hf Hf O O O O O O O Al O Po Al O O O Al O O Al O O Al O Al Po O O O", "tags": "100010010110110111110011000011111010011100101100100110011100101100100111222212212121221211222221122221211212112212211212111111212112211222111111111111111111111111111", "positions_angstrom": [[1.714, 2.872, 10.954], [0.858, 0.258, 6.665], [0.683, 7.931, 6.317], [0.767, 7.976, 7.947], [8.484, 10.281, 18.277], [5.648, 7.048, 6.572], [1.409, 3.101, 6.73], [5.314, 0.079, 11.603], [6.904, 7.275, 5.52], [3.843, 0.803, 11.588], [0.17, 9.394, 12.178], [8.52, 2.298, 8.193], [3.857, 1.886, 12.797], [1.376, 1.809, 17.503], [2.857, 6.079, 8.037], [2.725, 10.241, 12.091], [3.312, 6.472, 12.243], [3.64, 1.659, 14.397], [8.936, 7.608, 11.335], [1.875, 8.745, 10.216], [10.346, 3.455, 6.472], [1.143, 9.414, 5.783], [2.809, 5.785, 15.133], [9.37, 9.137, 11.189], [4.306, 6.373, 5.916], [8.108, 4.556, 6.971], [7.948, 8.412, 7.604], [8.141, 2.042, 5.719], [8.07, 10.106, 11.566], [7.791, 2.676, 9.59], [8.486, 5.071, 11.953], [1.406, 5.335, 10.222], [6.109, 6.216, 13.342], [8.178, 8.204, 5.983], [6.682, 0.025, 10.754], [1.36, 10.481, 8.188], [1.685, 6.778, 5.789], [3.529, 1.42, 10.08], [6.462, 9.398, 9.615], [2.226, 4.202, 17.221], [8.206, 0.493, 6.273], [6.148, 6.028, 7.72], [9.18, 3.651, 12.16], [6.993, 0.261, 7.368], [2.634, 5.0, 12.473], [1.741, 9.002, 11.82], [1.627, 2.932, 8.317], [8.802, 3.104, 6.796], [9.931, 9.492, 9.708], [5.395, 8.51, 7.301], [6.852, 3.969, 9.222], [8.937, 2.894, 10.727], [3.69, 6.503, 10.626], [9.749, 0.4, 6.787], [2.838, 5.842, 6.443], [2.638, 2.741, 9.63], [7.995, 6.314, 11.063], [6.552, 6.516, 11.759], [6.639, 9.308, 8.036], [1.596, 1.596, 6.097], [1.47, 4.358, 11.555], [2.412, 4.269, 6.157], [6.972, 7.144, 14.329], [6.853, 1.481, 10.105], [9.667, 7.594, 5.794], [8.064, 9.692, 5.278], [2.914, 5.554, 9.56], [0.899, 9.18, 9.038], [7.376, 5.182, 8.288], [8.13, 6.082, 9.438], [0.199, 4.12, 12.484], [3.6, 4.057, 9.526], [4.577, 6.591, 21.91], [4.247, 8.341, 23.721], [3.098, 10.091, 23.295], [7.056, 4.841, 23.675], [0.898, 4.785, 20.018], [9.5, 8.344, 23.718], [7.098, 10.095, 21.716], [5.445, 10.289, 18.334], [0.434, 1.341, 22.189], [2.963, 7.011, 17.681], [5.691, 4.84, 22.197], [5.754, 8.508, 20.108], [3.101, 3.091, 23.293], [1.803, 4.847, 23.671], [5.667, 6.574, 18.675], [7.104, 6.585, 21.714], [3.024, 9.849, 17.581], [9.618, 8.42, 18.462], [4.574, 3.091, 21.902], [4.573, 10.094, 21.911], [9.825, 6.595, 21.906], [1.802, 1.341, 23.661], [9.499, 4.847, 23.722], [2.01, 10.089, 19.534], [8.13, 8.236, 19.751], [8.354, 6.592, 23.298], [5.689, 1.344, 22.2], [9.497, 1.337, 23.717], [8.352, 3.092, 23.304], [0.371, 6.787, 18.016], [1.849, 3.095, 21.709], [5.989, 0.148, 16.249], [9.877, 1.417, 18.354], [7.104, 3.092, 21.717], [0.555, 1.293, 20.006], [9.825, 3.095, 21.913], [8.416, 2.292, 19.282], [6.256, 3.576, 15.626], [9.819, 10.092, 21.9], [7.058, 8.341, 23.667], [1.564, 6.807, 16.191], [1.849, 10.088, 21.708], [1.853, 6.591, 21.709], [2.318, 3.297, 19.472], [7.018, 10.034, 19.651], [4.243, 1.346, 23.721], [4.54, 8.254, 18.304], [3.101, 6.59, 23.296], [7.712, 4.523, 16.397], [1.617, 10.416, 16.327], [1.866, 6.603, 19.533], [0.515, 8.351, 20.062], [4.217, 3.202, 18.804], [0.086, 5.391, 15.849], [0.44, 4.846, 22.194], [8.544, 7.444, 16.904], [1.806, 8.343, 23.666], [9.995, 1.063, 15.931], [5.726, 1.946, 17.17], [8.352, 10.091, 23.297], [7.055, 1.346, 23.676], [9.106, 5.414, 17.392], [4.025, 3.075, 15.121], [4.245, 4.837, 23.716], [0.438, 8.345, 22.19], [5.687, 8.343, 22.197], [5.768, 8.547, 16.594], [3.212, 1.193, 19.617], [6.038, 1.505, 20.064], [8.41, 5.68, 19.174], [9.95, 3.437, 17.55], [7.667, 9.72, 15.389], [8.739, 2.755, 13.415], [3.554, 4.545, 16.035], [5.051, 4.731, 16.874], [0.775, 3.306, 16.007], [7.266, 7.995, 15.779], [4.57, 0.444, 14.948], [1.187, 8.649, 15.575], [3.332, 5.19, 19.626], [7.111, 6.673, 19.807], [7.146, 1.665, 15.174], [6.116, 4.7, 13.96], [4.777, 1.529, 18.714], [4.559, 6.717, 13.2], [6.131, 4.549, 20.006], [4.888, 4.916, 18.71], [3.089, 8.39, 19.809], [7.066, 3.046, 19.969], [8.745, 0.775, 14.321], [2.134, 1.234, 14.838], [0.457, 9.965, 18.048], [2.209, 7.65, 12.55]]}, "structure_after_r2SCAN": {"cell_angstrom": [10.5, 10.5, 29.0], "elements": "O Si Si O O Si Si O O Si O O O O O O Si Si O O O O O Si O O O O O Si O O Si Si Si O O O O O Si O Si O O Si O Si O O O O O O Si Si Si O Si O Si O O O O O Si Si Si O O O O O Hf O O O O O Hf O Hf O Hf O O O O Hf O O O O O Hf O Hf Hf O Hf O O Hf Hf O O O O Hf O O Hf O O Hf Hf O Hf Hf O Hf Hf O O O Hf O O O O Hf O Hf O O Hf Hf O O O O O O O Al O Po Al O O O Al O O Al O O Al O Al Po O O O", "tags": "100010010110110111110011000011111010011100101100100110011100101100100111222212212121221211222221122221211212112212211212111111212112211222111111111111111111111111111", "positions_angstrom": [[1.667, 2.924, 10.935], [0.858, 0.258, 6.665], [0.683, 7.931, 6.317], [0.767, 7.976, 7.947], [8.12, 10.78, 17.935], [5.648, 7.048, 6.572], [1.409, 3.101, 6.73], [5.296, 0.164, 11.608], [6.904, 7.275, 5.52], [3.821, 0.885, 11.552], [0.14, 9.53, 12.136], [8.52, 2.298, 8.193], [3.794, 2.106, 12.613], [1.077, 2.31, 17.202], [2.857, 6.079, 8.037], [2.719, 10.33, 12.112], [3.217, 6.582, 12.207], [3.38, 2.059, 14.189], [8.96, 7.682, 11.287], [1.886, 8.831, 10.222], [10.346, 3.455, 6.472], [1.143, 9.414, 5.783], [2.493, 6.209, 14.825], [9.363, 9.217, 11.15], [4.306, 6.373, 5.916], [8.108, 4.556, 6.971], [7.948, 8.412, 7.604], [8.141, 2.042, 5.719], [8.045, 10.149, 11.528], [7.796, 2.692, 9.589], [8.385, 5.209, 11.89], [1.38, 5.378, 10.161], [6.031, 6.457, 13.153], [8.178, 8.204, 5.983], [6.649, 0.052, 10.737], [1.36, 10.481, 8.188], [1.685, 6.778, 5.789], [3.49, 1.434, 10.026], [6.43, 9.414, 9.611], [1.905, 4.693, 16.905], [8.206, 0.493, 6.273], [6.148, 6.028, 7.72], [9.137, 3.837, 12.118], [6.993, 0.261, 7.368], [2.624, 5.067, 12.406], [1.706, 9.117, 11.815], [1.627, 2.932, 8.317], [8.802, 3.104, 6.796], [9.918, 9.527, 9.663], [5.395, 8.51, 7.301], [6.852, 3.969, 9.222], [8.901, 2.957, 10.757], [3.627, 6.59, 10.596], [9.749, 0.4, 6.787], [2.838, 5.842, 6.443], [2.617, 2.769, 9.627], [7.966, 6.447, 10.972], [6.501, 6.732, 11.578], [6.639, 9.308, 8.036], [1.596, 1.596, 6.097], [1.449, 4.427, 11.499], [2.412, 4.269, 6.157], [6.85, 7.415, 14.135], [6.854, 1.498, 10.083], [9.667, 7.594, 5.794], [8.064, 9.692, 5.278], [2.906, 5.586, 9.554], [0.899, 9.18, 9.038], [7.376, 5.182, 8.288], [8.152, 6.121, 9.378], [0.156, 4.308, 12.406], [3.583, 4.085, 9.558], [4.226, 7.109, 21.589], [3.896, 8.858, 23.4], [2.748, 10.608, 22.974], [6.705, 5.359, 23.354], [0.549, 5.288, 19.663], [9.15, 8.861, 23.398], [6.748, 10.612, 21.395], [5.094, 10.765, 18.044], [0.084, 1.859, 21.868], [2.642, 7.493, 17.359], [5.341, 5.358, 21.876], [5.42, 9.011, 19.796], [2.751, 3.608, 22.972], [1.453, 5.364, 23.35], [5.328, 7.066, 18.383], [6.754, 7.103, 21.393], [2.683, 10.338, 17.309], [9.289, 8.92, 18.158], [4.224, 3.609, 21.581], [4.222, 10.611, 21.59], [9.475, 7.112, 21.585], [1.452, 1.859, 23.34], [9.149, 5.364, 23.401], [1.664, 10.59, 19.234], [7.786, 8.751, 19.426], [8.004, 7.109, 22.978], [5.339, 1.861, 21.879], [9.147, 1.854, 23.396], [8.002, 3.61, 22.983], [0.066, 7.296, 17.688], [1.498, 3.613, 21.388], [5.738, 0.569, 16.025], [9.546, 1.908, 18.026], [6.754, 3.609, 21.396], [0.214, 1.794, 19.682], [9.474, 3.613, 21.592], [8.086, 2.79, 18.966], [5.999, 3.952, 15.456], [9.468, 10.609, 21.579], [6.708, 8.858, 23.346], [1.254, 7.28, 15.871], [1.498, 10.606, 21.387], [1.503, 7.108, 21.388], [1.98, 3.785, 19.145], [6.68, 10.536, 19.346], [3.893, 1.863, 23.4], [4.195, 8.737, 18.022], [2.751, 7.108, 22.976], [7.398, 4.945, 16.25], [1.31, 10.899, 16.034], [1.534, 7.099, 19.222], [0.166, 8.854, 19.742], [3.874, 3.692, 18.47], [-0.223, 5.853, 15.547], [0.089, 5.363, 21.873], [8.239, 7.885, 16.649], [1.455, 8.861, 23.345], [9.716, 1.436, 15.699], [5.45, 2.405, 16.914], [8.002, 10.608, 22.976], [6.705, 1.863, 23.355], [8.833, 5.877, 17.156], [3.757, 3.5, 14.857], [3.895, 5.354, 23.395], [0.088, 8.862, 21.87], [5.337, 8.86, 21.876], [5.463, 8.975, 16.322], [2.872, 1.692, 19.322], [5.698, 2.007, 19.744], [8.113, 6.202, 18.912], [9.645, 3.892, 17.222], [7.356, 10.077, 15.099], [8.749, 3.075, 13.463], [3.26, 4.985, 15.739], [4.748, 5.208, 16.574], [0.475, 3.804, 15.706], [6.955, 8.382, 15.535], [4.223, 0.833, 14.843], [0.91, 9.133, 15.252], [2.995, 5.684, 19.31], [6.781, 7.18, 19.502], [6.896, 2.033, 14.932], [6.022, 4.932, 13.704], [4.428, 2.019, 18.416], [4.484, 6.953, 13.083], [5.805, 5.04, 19.675], [4.555, 5.408, 18.407], [2.746, 8.882, 19.513], [6.733, 3.536, 19.652], [8.501, 1.096, 14.137], [1.83, 1.719, 14.519], [0.124, 10.461, 17.738], [2.086, 7.726, 12.51]]}, "run_times": ["melt and quench of 2 cells with the learned potential PET-MAD, 64 runs (165 atoms): 3,810 to 7,407 s each on 4 vCPUs (AMD EPYC).", "r²SCAN relaxation, 127 runs (165 atoms): 298 to 1,766 s each on 16 vCPUs (AMD EPYC, Intel Xeon).", "HSE06 single point, 4 runs (165 atoms): 636 to 881 s each on 16 vCPUs (AMD EPYC, Intel Xeon)."]}